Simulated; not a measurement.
{"formula": "LaFe3Ge2", "space_group": "P6_3/mmc", "property": "magnetic moments under pressure", "method": {"name": "r²SCAN, from cells of slightly less and more volume with the shape and atoms relaxed, at 0 K", "program": "dft", "known_error": "In our tests of r²SCAN on three strongly magnetic metals, the net moment's fall with pressure was within 12% of the measured one in two of them, but three times too small in YFe₂, and in 29 crystals whose d ln m/d ln V was 1 or more, another meta-GGA found no magnetic order in half, and typically differed by a factor of two in the rest."}, "notes": ["The remaining notes are on the crystal's structure and ground state.", "r²SCAN puts the magnetic metals Cr, Fe and Co too low in energy beside many of their compounds, so one that has been made can seem unstable, most of all where that element is among its competing phases.", "r²SCAN can give a metal moments that are too large, or that the real one lacks, and can choose the wrong order."], "caution": "The crystal's structure or ground state is in some doubt; see the notes after the results.", "structure": {"cell": {"a": 4.061, "c": 14.496}, "sites": [["La", "2b", 0, 0, 0.25], ["Fe", "2a", 0, 0, 0], ["Fe", "4f", "1/3", "2/3", 0.0636], ["Ge", "4f", "1/3", "2/3", 0.607]], "relaxed_in": "r²SCAN", "starting_structure": "a calculated one from the Open Quantum Materials Database"}, "values": {"log_moment_slope_with_log_volume": 0.83, "hydrostatic_bulk_modulus_GPa": 101}, "ground_state": {"method": "r²SCAN", "program": "dft", "energy_above_hull_meV_per_atom": 32, "magnetic_order": "ferromagnetic", "kind_of_order_is_decided_in_this_method": false}, "notes_on_the_results": {"notes": ["With 2% less and more volume (steps of 0.02 in ln V), and the shape and atoms relaxed, in the same magnetic order, the pressure changes by +2.10 and −1.95 GPa, which is a bulk modulus of 101 GPa. Each 1% of volume changes a by 0.28% and c by 0.45%.", "The integral of the spin density's size, which is 1.43 μB per atom, changes by −1.75% when squeezed and by +1.59% when stretched, so d ln m/d ln V is 0.83. The net moment changes by −0.130 and +0.111 μB per formula unit.", "The remaining notes are on the crystal's structure and ground state.", "The magnetic order is undecided, since the lowest states are too close to rank with confidence."]}, "run_times": {"this_property": ["r²SCAN relaxation in a fixed cell, 5 runs (12 atoms, 576 k-points, spin-polarised): from 26 s (2 steps) to 73 s (4 steps) on 16 vCPUs (Intel Xeon), summing to 4.0 min."]}}